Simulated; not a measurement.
{"formula": "AcZn3N3", "space_group": "P6_3/m", "property": "effective masses", "method": {"name": "r²SCAN without spin–orbit coupling or phonons, as the bare bands' conductivity masses, averaged over each edge's carriers at 300 K", "program": "The DFT code and BoltzTraP2 26.3.1"}, "notes": ["A carrier's mass is the harmonic mean over directions.", "The distance to the next band is the least at one k-point, among the states within 0.1 eV of the edge."], "caution": "Some of these results are doubtful; see the notes after them.", "values": {"electron_mass_mₑ": 0.24, "electron_masses_by_direction_mₑ": {"in the ab plane": 0.29, "along c": 0.17}, "electron_density_of_states_mass_mₑ": 0.23, "effective_density_of_conduction_states_at_300_K_per_cm3": 2.8e+18, "conduction_bottom_at": "Γ", "distance_to_the_next_conduction_band_eV": 0.97, "hole_mass_mₑ": 0.37, "hole_masses_by_direction_mₑ": {"in the ab plane": 1.2, "along c": 0.15}, "hole_density_of_states_mass_mₑ": 0.58, "effective_density_of_valence_states_at_300_K_per_cm3": 1.1e+19, "valence_top_at": "Γ", "distance_to_the_next_valence_band_eV": 0.85}, "structure": {"cell": {"a": 8.567, "c": 3.372}, "sites": [["Zn", "6h", 0.2981, 0.011, 0.25], ["Ac", "2c", "1/3", "2/3", 0.25], ["N", "6h", 0.3996, 0.2733, 0.25]], "relaxed_in": "r²SCAN", "starting_structure": "a calculated one from the Alexandria database"}, "ground_state": {"method": "r²SCAN", "program": "dft", "energy_above_hull_meV_per_atom": 0, "magnetic_order": "none"}, "notes_on_the_results": {"notes": ["The gap of these bands, 0.78 eV, is well under HSE06's with spin–orbit coupling, 1.50, so a light band's mass is probably too light.", "The remaining notes are on the crystal's structure and ground state.", "At its size, the gap in r²SCAN is typically 20 to 40% too narrow, by our tests, and can be under half the real one."], "on_the_method": {"known_error": "These bands' gap is far from HSE06's, which our tests don't cover, and a light band's mass can then be off by a factor of two or more."}}, "run_times": {"this_property": ["r²SCAN single point with band energies (14 atoms, 144 k-points, bands at 35 k-points): 35 s on 4 vCPUs (Intel Xeon).", "r²SCAN single point with band energies, 5 runs (14 atoms, 144 k-points): from 11 s (bands at 58 k-points) to 40 s (bands at 320 k-points) on 16 vCPUs, summing to 1.7 min.", "BoltzTraP2, band interpolation and Boltzmann transport (14 atoms, 2 bands, 328 irreducible k-points): 11 s on 4 vCPUs (AMD EPYC).", "Together these used 30 vCPU-minutes."]}}